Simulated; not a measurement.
{"formula": "KAuS5", "space_group": "Ibam", "property": "point defect", "of": {"defect": "S vacancy", "site": ["S", "16k", 0.2086, 0.1795, 0.1072]}, "method": {"name": "DD-RSH-CAM supercell at one k-point, with the atoms held where r²SCAN left them after a search in PBEsol, and corrected for its size", "program": "VASP 6.6.1, with our DFT code for the band gap and the permittivities, and pydefect 0.10.1 for the correction", "known_error": "Seven anion vacancies' levels were 0.2 eV from measured ones on average."}, "notes": ["Only the nearest neighbours are listed, so longer bonds may be left out.", "The remaining notes are on the crystal's structure and ground state.", "The gap in r²SCAN is typically 20 to 30% too narrow, by our tests."], "caution": "Some of these results are doubtful; see the notes after them.", "structure": {"cell": {"a": 8.463, "b": 10.869, "c": 15.601}, "sites": [["K", "4a", 0, 0, 0.25], ["K", "4d", 0.5, 0, 0], ["Au", "8g", 0, 0.3633, 0.25], ["S", "8j", 0.0669, 0.161, 0], ["S", "16k", 0.2006, 0.3608, 0.1493], ["S", "16k", 0.2086, 0.1795, 0.1072]], "relaxed_in": "r²SCAN", "starting_structure": "a measured one from the Crystallography Open Database"}, "values": {"host_band_gap_eV": 3.28, "stable_charges": null, "transition_levels": [{"charges": "+1/0", "above_valence_band_eV": 0.41, "below_conduction_band_eV": 2.87}, {"charges": "0/-2", "above_valence_band_eV": null, "below_conduction_band_eV": null}]}, "ground_state": {"method": "r²SCAN", "program": "our DFT code", "energy_above_hull_meV_per_atom": 0, "magnetic_order": "none"}, "notes_on_the_results": {"notes": ["From another starting structure this defect rearranged the whole cell, so a lower form exists, its energies are upper limits, and its levels may be wrong.", "Charges from +2 to −2 were calculated, in a supercell of 56 atoms whose images lie 10.4 Å apart. There, at one mean-value k-point, away from Γ, VASP relaxed 17 defect structures with PBEsol, and then, with r²SCAN, the best at each charge that the defect held. A relaxation stops, often at its first step in the second functional, once it is predicted to gain under 4 meV more in the first or 8 meV in the second, and that gain is counted. One that runs out of steps may have up to 50 meV left. The size correction (after Kumagai and Oba) uses a static permittivity of 5.6 to 8.1 by axis. Of three sites it is on the one that is lowest at a charge of 0, by 0.00 and 0.00 eV in PBEsol. Its other charges were started only there, and on another site its levels may differ.", "VASP then ran DD-RSH-CAM on five of the defect's structures and on the perfect cell, with the atoms held. Those are the states that were stable in r²SCAN or might become so, and the hybrid hasn't tested any other charge. The valence-band top is the perfect cell's highest level, moved by r²SCAN's step from its k-point to the true top, and the gap of 3.3 eV is DD-RSH-CAM's by our DFT code. These values leave out spin–orbit coupling, which narrows the ground state's gap by 0.06 eV. DD-RSH-CAM's share of exact exchange falls from 100% at short range to 20% at long range, which is the inverse of the crystal's electronic permittivity, and is half way between at 0.4 Å. Where a band edge is made of d levels whose shell isn't full, DD-RSH-CAM's gap can be far too wide: by 1 to 3 eV in the monoxides from MnO to NiO (Liu et al., 2020, J. Phys.: Condens. Matter 32, 015502). In our tests it is 0.7 eV too wide in TiO₂, whose shell is empty, and in LiCoO₂, whose cobalt has no moment, it is 6.5 eV where HSE06 gives 4.2.", "The study in r²SCAN has these doubts. At a charge of −2, but for the move of the conduction-band bottom to HSE06's, electrons are bound hardly more deeply than in the perfect crystal, if at all, and may lie on the host. So that charge isn't counted. A separate search, for the crystal's doping limits, found this defect lower, with a formation energy at the valence-band top of 0.00 eV at a charge of +2, though perhaps on another site. So a stable charge or a level may be missing or wrong here. Whether a charge more negative than 0 is stable isn't known, since that turns on an energy that this method can't give. The hybrid ran only on its structures, so a level beside a charge of −2 isn't settled here either.", "As the Fermi level rises through the gap, the defect's charge seems to go from +1 to 0, then −2. (+1/0) lies 0.41 eV above the valence-band top and 2.87 eV below the conduction-band bottom. (0/−2) isn't settled, and came out 2.85 eV above the valence-band top and 0.42 eV below the conduction-band bottom. It takes more than one electron at once (negative U), and there the charge −1 lies 0.28 eV higher.", "Counting from the valence-band top, the study from r²SCAN's energies, in HSE06's gap of 2.6 eV, has (+1/0) at 0.23 eV; (0/−2) at 2.21 eV. That puts (+1/0) 2.38 eV and (0/−2) 0.40 eV below HSE06's conduction-band bottom. Not all of that study's levels are settled.", "At a charge of 0, its 2 nearest S (at first 2.07 Å away) move by 0.3 to 0.6 Å inwards, and two S have formed a bond of 2.13 Å. At a charge of +1, with one unpaired electron and 54% of the atoms' spin on one S and one Au, its 2 nearest S (at first 2.07 Å away) move about 0.7 Å inwards, and two S have formed a bond of 2.12 Å. At a charge of −2, one K atom nearby moves 1.0 Å towards the site, and then has 7 S at 3.13 to 3.70 Å and 1 Au at 3.61 Å, while one other K atom moves 0.9 Å towards the site.", "The remark that a lower form exists rests on a run at a charge of −4, beyond the charges that were calculated here. So a further charge may be stable, but that doesn't show a lower form at any of these."]}, "run_times": {"this_property": ["Our DFT code, r²SCAN DFPT permittivity and Born charges with their ground state (28 atoms, 24 k-points, further k-points of its own for the field's response): 73 s on 16 vCPUs (Intel Xeon).", "Our DFT code, RPA@r²SCAN dielectric matrix at one q-point with its ground state (28 atoms, 1 k-point, 2,993 empty bands, 100 eV screening cutoff): 3.8 min on 16 vCPUs (Intel Xeon).", "Our DFT code, DD-RSH-CAM single point (28 atoms, 16 k-points): 1.9 min on 32 vCPUs (Intel Xeon).", "Our DFT code, r²SCAN single point (28 atoms, 16 k-points): 8 s on 4 vCPUs (AMD EPYC).", "Our DFT code, HSE06 single point (28 atoms, 16 k-points): 84 s on 32 vCPUs (Intel Xeon).", "Our DFT code, r²SCAN single point with band energies (28 atoms, 36 k-points, bands at 4 k-points): 13 s on 16 vCPUs (Intel Xeon).", "Our DFT code, r²SCAN DFPT Γ-point phonons, permittivity and Born charges with their ground state (28 atoms, 24 k-points, further k-points of its own for the field's response): 2.3 min on 16 vCPUs (AMD EPYC).", "pydefect, finite-size charge corrections, 20 runs: 2 to 4 s each on 4 vCPUs, summing to 53 s.", "Its runs, timed or not, include those on the perfect crystal, and the semilocal search for the defect's structures."]}}